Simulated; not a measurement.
{"formula": "TaNi12Ge3", "space_group": "P4/mmm", "property": "plasma frequency and Fermi velocity", "method": {"name": "r²SCAN", "program": "The DFT code and BoltzTraP2 26.3.1", "known_error": "In our tests on 28 metals, its plasma frequencies missed the measured ones by 13% in the median and were mostly too high, most of all in the magnets Fe and FeSn, at 1.7 and 2.6 times the measured."}, "notes": ["BoltzTraP2 interpolated the bands from 128 irreducible k-points. The sums over the Fermi surface are at 300 K, without spin–orbit coupling. The plasma frequency is Drude's, unscreened. All electrons are taken to have one mean free path λ, which isn't calculated. Correlations that make electrons heavier are left out."], "values": {"plasma_frequency_eV": 2.15, "rms_fermi_velocity_1e5_m_per_s": 3.04, "resistivity_times_mean_free_path_1e-16_ohm_m2": 33.1, "lowest_plasma_frequency_eV": 1.19, "highest_plasma_frequency_eV": 2.49, "resistivity_times_mean_free_path_along_best_axis_1e-16_ohm_m2": 24.4, "resistivity_times_mean_free_path_along_worst_axis_1e-16_ohm_m2": 115}, "structure": {"cell": {"a": 3.566, "c": 14.188}, "sites": [["Ta", "1a", 0, 0, 0], ["Ni", "1c", 0.5, 0.5, 0], ["Ni", "1d", 0.5, 0.5, 0.5], ["Ni", "2h", 0.5, 0.5, 0.2524], ["Ni", "4i", 0, 0.5, 0.1283], ["Ni", "4i", 0, 0.5, 0.3763], ["Ge", "1b", 0, 0, 0.5], ["Ge", "2g", 0, 0, 0.2558]], "relaxed_in": "r²SCAN", "starting_structure": "a calculated one from the Alexandria database"}, "ground_state": {"method": "r²SCAN", "program": "dft", "energy_above_hull_meV_per_atom": 0, "magnetic_order": "none"}, "notes_on_the_results": {"notes": ["The plasma frequency is 2.49 eV in the ab plane and 1.19 along c, with a root mean square of 2.15. On their own k-mesh, these sums have 0.22 states per eV and atom at the Fermi level.", "The resistivity times λ is 24.4 × 10⁻¹⁶ Ω m² in the ab plane and 115 along c, with a harmonic mean of 33.1."]}, "run_times": {"this_property": ["r²SCAN single point with band energies, 3 runs (16 atoms, 256 k-points): from 8 s (bands at 56 k-points) to 21 s (bands at 320 k-points) on 16 vCPUs, summing to 47 s.", "BoltzTraP2, band interpolation and Boltzmann transport, 2 runs (16 atoms, 11 bands): 5 s (56 irreducible k-points) and 5 s (128 irreducible k-points) on 4 vCPUs (AMD EPYC).", "Together these used 13 vCPU-minutes."]}}